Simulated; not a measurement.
{"formula": "Cs2SrPbCl6", "space_group": "Fm-3m", "property": "spin–orbit splittings at the band edges", "method": {"name": "r²SCAN with spin–orbit coupling", "program": "dft", "known_error": "In our tests on 11 semiconductors with no atom heavier than tellurium, r²SCAN's split-off energies were typically 5% under the measured ones (in Carrier and Wei, arXiv:cond-mat/0403409), while its gaps are usually too narrow, and its spin splittings have had only one test against measurement (Sakano et al., arXiv:1205.3005)."}, "notes": ["The bands, and so the gap, were made self-consistent with spin–orbit coupling, with no atom moved.", "The crystal has an inversion, which with time reversal keeps every level twofold, so no band's spins are split.", "The remaining notes are on the crystal's structure and ground state.", "Without spin–orbit coupling, the gap in r²SCAN+rVV10 of a halide of Tl or Pb is typically about 10% too narrow.", "With spin–orbit coupling a gap in r²SCAN+rVV10 is usually too narrow, so it needn't be nearer the real one than the gap without."], "structure": {"cell": {"a": 11.267}, "sites": [["Cs", "8c", 0.25, 0.25, 0.25], ["Sr", "4a", 0, 0, 0], ["Pb", "4b", 0.5, 0.5, 0.5], ["Cl", "24e", 0.2494, 0, 0]], "relaxed_in": "r²SCAN+rVV10", "starting_structure": "a calculated one from the Alexandria database"}, "values": {"r²SCAN_gap_without_the_coupling_eV": 4.77, "r²SCAN_gap_with_the_coupling_eV": 3.97, "valence_top_at": "L", "conduction_bottom_at": "L", "valence_spin_splitting_meV": 0, "valence_spin_splitting_coefficient_α_eV_Å": 0, "conduction_spin_splitting_meV": 0, "conduction_spin_splitting_coefficient_α_eV_Å": 0}, "ground_state": {"method": "r²SCAN+rVV10", "program": "dft", "energy_above_hull_meV_per_atom": 39, "magnetic_order": "none"}, "notes_on_the_results": {"notes": ["Without the coupling, the conduction edge at L has three levels within 419 meV. With it, the second pair of levels there lies 1.26 eV higher than the first, and the third 1.55 eV higher. The closest fit to one threefold level has a split-off energy of 1.36 eV. That doesn't count as a value, since levels so far apart may be unrelated, and fit by chance.", "Without the coupling, the valence edge isn't a threefold level that lies clear of the other bands, so it gets no split-off energy."]}, "run_times": {"this_property": ["r²SCAN single point, 2 runs (10 atoms): 8 s (3×3×3 k-mesh) and 9 s (5×5×5 k-mesh) on 4 vCPUs (Intel Xeon).", "r²SCAN single point with band energies, 2 runs (10 atoms, 3×3×3 k-mesh): 13 s (bands at 3 k-points) and 17 s (bands at 21 k-points) on 4 vCPUs (Intel Xeon).", "r²SCAN+SOC single point with band energies (10 atoms, 3×3×3 k-mesh, with a search for the band edges over many further k-points): 5 s on 16 vCPUs (Intel Xeon).", "Together these used 4.5 vCPU-minutes."]}}